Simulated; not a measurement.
{"formula": "NaAg5Br8", "space_group": "I-4", "property": "band gap", "method": {"name": "HSE06, without phonons or spin–orbit coupling", "program": "dft", "known_error": "In our tests HSE06 closed several narrow gaps, of up to 0.3 eV, and an optical one of 0.75 eV. A zero can also be false where the real crystal has a lower symmetry."}, "notes": ["The calculation keeps the crystal's symmetry, so it could miss a gap that needs orbitals or charges to order, or atoms to pair."], "caution": "The crystal's structure or ground state is in some doubt; see the notes after the results.", "structure": {"cell": {"a": 9.18, "c": 8.271}, "sites": [["Na", "2a", 0, 0, 0], ["Ag", "2c", 0, 0.5, 0.25], ["Ag", "8g", 0.2535, 0.213, 0.3754], ["Br", "8g", 0.0379, 0.7817, 0.3494], ["Br", "8g", 0.0452, 0.712, 0.9001]], "relaxed_in": "r²SCAN+rVV10", "starting_structure": "a calculated one from the Alexandria database"}, "values": {"band_gap_eV": 0.0}, "ground_state": {"method": "r²SCAN+rVV10", "program": "dft", "energy_above_hull_meV_per_atom": 30, "band_gap_eV": 0.0, "magnetic_order": "none"}, "notes_on_the_results": {"notes": ["The remaining notes are on the crystal's structure and ground state.", "The crystal's relaxation moved far from the starting structure.", "The ground state's Fermi level lies about 0.2 eV below a gap of about 2.2 eV, with 2 holes between them for every 14 atoms.", "By the formula's charges, there are holes on its Ag or its anions, which r²SCAN+rVV10 may spread too far. So the real crystal may have moments or a gap, as most other salts with such holes do in our calculations."]}, "run_times": {"this_property": ["HSE06 single point with band energies (14 atoms, 45 k-points, bands at 9 k-points): 67 s on 16 vCPUs (Intel Xeon).", "HSE06 single point (14 atoms, 45 k-points): 35 s on 16 vCPUs (Intel Xeon).", "Together these used 27 vCPU-minutes."]}}